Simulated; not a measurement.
{"formula": "ThSnCl6", "space_group": "P-31c", "property": "electric field gradients and quadrupole couplings", "method": {"name": "r²SCAN+rVV10", "program": "dft", "known_error": "In our tests on 74 crystals, 83 quadrupole couplings of various elements lay typically 10% from the measured ones, and within 25% four times in five, though small ones can be far off."}, "notes": ["The gradients are for atoms at rest. Vzz is the tensor's principal value of largest size. A coupling is the size of eQVzz/h, for the isotope's tabulated quadrupole moment Q (Stone, IAEA, INDC(NDS)-0833, 2021).", "Spin–orbit coupling is left out, which can move the gradients at and beside Th and Sn. In our tests it moved some heavy elements' by next to nothing, and Bi's in Bi₂Se₃ by over half.", "We haven't compared a gradient at Th with measurement, so the known error doesn't cover it.", "The remaining notes are on the crystal's structure and ground state.", "The gap of a halide in r²SCAN+rVV10 is typically 25 to 35% too narrow, by our tests.", "With spin–orbit coupling a gap in r²SCAN+rVV10 is usually too narrow, so it needn't be nearer the real one than the gap without."], "values": {"sites": {"Th": {"Vzz_1e21_V_per_m2": -2.68, "asymmetry": 0.0, "isotope": "229Th", "quadrupole_coupling_size_MHz": 201, "highest_NQR_line_MHz": 60.4}, "Sn": {"Vzz_1e21_V_per_m2": -0.39, "asymmetry": 0.0}, "Cl": {"Vzz_1e21_V_per_m2": 6.68, "asymmetry": 0.34, "Vzz_axis": "at 35° to its shortest bond (to Th)", "isotope": "35Cl", "quadrupole_coupling_size_MHz": 13.2, "highest_NQR_line_MHz": 6.72}}}, "structure": {"cell": {"a": 6.644, "c": 12.709}, "sites": [["Th", "2c", "1/3", "2/3", 0.25], ["Sn", "2b", 0, 0, 0], ["Cl", "12i", -0.0058, 0.3444, 0.1277]], "relaxed_in": "r²SCAN+rVV10", "starting_structure": "a calculated one, made by putting other elements into a structure from the Materials Project or the Crystallography Open Database and relaxing it with the learned potential PET-OMat"}, "ground_state": {"method": "r²SCAN+rVV10", "program": "dft", "energy_above_hull_meV_per_atom": 75, "magnetic_order": "none"}, "notes_on_the_results": {"notes": ["By Löwdin's projections, Cl's p orbital along the axis of Vzz holds 1.69 electrons, and the two across it 1.85 each on average. These counts move charge from anions to cations, so they compare only between sites with like neighbours, and to about 0.03 electron. In our tests an imbalance of under 0.2 electron followed the gradient poorly."]}, "run_times": {"this_property": ["r²SCAN+rVV10 single point with electric field gradients (16 atoms, 108 k-points): 7 s on 16 vCPUs (AMD EPYC).", "r²SCAN+rVV10 single point (16 atoms, 108 k-points): 18 s on 16 vCPUs (AMD EPYC).", "Together these used 6.7 vCPU-minutes."]}}